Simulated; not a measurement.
{"formula": "CH7F5N6O2S", "space_group": "P-1", "property": "relaxed structure and formation energy", "method": {"name": "r²SCAN+rVV10", "program": "dft", "known_error": "On molecular and organic crystals with hydrogen in our tests, none with a Hubbard U, it put 14 formation energies 0.1 eV per atom below their measured enthalpies, and made volumes 5% too small, on average. Its competing phases and elements may have used any of our builds. Put on one zero, their energies agreed within 0.13 meV per atom in nine of ten, but about one magnetic run in fifty ended in another state."}, "notes": ["The hull is built from a list of measured and predicted phases of these elements, in the same method. Most of those were relaxed by a learned potential and then loosely by DFT, which in a few left the potential's cell as it was.", "The formation energy leaves out zero-point energy, which matters with so much hydrogen, and in our tests those of compounds rich in N–H bonds lay 0.06 to 0.19 eV per atom below their measured enthalpies.", "The cohesive energy is relative to free atoms, and not to free molecules.", "An organic compound can lie far above the hull and still keep, since its bonds change only over high barriers.", "The groups are judged by their atoms' distances, and leave out bonds to metals.", "A label such as H1 counts that element's sites, in the structure's order.", "The formation energy is relative to graphite, H₂ molecules, O₂ molecules, N₂ molecules, orthorhombic S₈ and F₂ molecules.", "Our list of phases has no other structure of this formula, so none was compared.", "In a crystal of molecules, the gap in r²SCAN+rVV10 was typically 35 to 45% narrower than by G₀W₀ in our tests."], "structure": {"cell": {"a": 6.818, "b": 7.579, "c": 8.347, "alpha": 94.46, "beta": 106.92, "gamma": 96.51}, "sites": [["C", "2i", 0.1637, 0.3629, 0.0524], ["H", "2i", 0.0423, 0.8143, 0.8895], ["H", "2i", 0.0501, 0.8344, 0.1005], ["H", "2i", 0.1581, 0.3793, 0.8096], ["H", "2i", 0.1955, 0.393, 0.3066], ["H", "2i", 0.329, 0.5434, 0.965], ["H", "2i", 0.3464, 0.6916, 0.3059], ["H", "2i", 0.5292, 0.5647, 0.3181], ["O", "2i", 0.0707, 0.7551, 0.3767], ["O", "2i", 0.1592, 0.3681, 0.5178], ["N", "2i", 0.0122, 0.7255, 0.5013], ["N", "2i", 0.0236, 0.2158, 0.0201], ["N", "2i", 0.1152, 0.7855, 0.6592], ["N", "2i", 0.2299, 0.428, 0.932], ["N", "2i", 0.2414, 0.4415, 0.2103], ["N", "2i", 0.3922, 0.5922, 0.2428], ["S", "2i", 0.3587, 0.897, 0.708], ["F", "2i", 0.3027, 0.0379, 0.8344], ["F", "2i", 0.3123, 0.0284, 0.566], ["F", "2i", 0.4285, 0.7771, 0.8602], ["F", "2i", 0.4373, 0.7608, 0.5913], ["F", "2i", 0.408, 0.9998, 0.2276]], "relaxed_in": "r²SCAN+rVV10", "before_relaxation": {"source": "a measured one from the Crystallography Open Database", "space_group": "P-1", "cell": {"a": 7.066, "b": 8.096, "c": 8.313, "alpha": 92.18, "beta": 107.88, "gamma": 99.14}, "sites": [["C", "2i", 0.1713, 0.3682, 0.0576], ["H", "2i", 0.005, 0.808, 0.904], ["H", "2i", 0.008, 0.815, 0.071], ["H", "2i", 0.18, 0.396, 0.847], ["H", "2i", 0.227, 0.401, 0.292], ["H", "2i", 0.32, 0.528, 0.974], ["H", "2i", 0.339, 0.672, 0.292], ["H", "2i", 0.489, 0.543, 0.31], ["O", "2i", 0.0753, 0.7481, 0.3721], ["O", "2i", 0.1567, 0.3687, 0.5268], ["N", "2i", 0.0113, 0.7221, 0.495], ["N", "2i", 0.0333, 0.2297, 0.0209], ["N", "2i", 0.1098, 0.7824, 0.6535], ["N", "2i", 0.2353, 0.4381, 0.9392], ["N", "2i", 0.2473, 0.4384, 0.2146], ["N", "2i", 0.3905, 0.5865, 0.248], ["S", "2i", 0.3416, 0.9008, 0.7045], ["F", "2i", 0.2763, 0.0244, 0.82], ["F", "2i", 0.2922, 0.017, 0.557], ["F", "2i", 0.4116, 0.796, 0.8619], ["F", "2i", 0.4277, 0.7838, 0.5994], ["F", "2i", 0.4394, 0.9882, 0.2284]]}}, "values": {"formation_energy_eV_per_atom": -0.651, "energy_above_hull_meV_per_atom": 402, "cohesive_energy_eV_per_atom": 3.65, "band_gap_eV": 3.93, "gap_is_direct": false, "least_direct_gap_eV": 3.94, "density_g_per_cm3": 2.14, "volume_Å3_per_atom": 9.26, "magnetic_order": "none", "covalent_groups_of_non_metals_per_formula_unit": {"CH7N4": 1, "SN2O2F5": 1}, "dimensions_of_bonding": 0, "is_polar": false, "nearest_neighbours_Å": {"H–N": 1.01, "O–N": 1.24, "C–N": 1.32, "N–N": 1.32, "S–F": 1.59}, "neighbours": {"C": "3 N (1 at 1.32, 1 at 1.33 and 1 at 1.34 Å)", "H1": "1 N at 1.01 Å, facing 1 N at 2.12 Å (N–H···N 159°)", "H2": "1 N at 1.01 Å, facing 1 O at 2.40 Å (N–H···O 138°)", "H3 and H4": "1 N at 1.01 to 1.02 Å, facing 1 O at 1.87 to 1.97 Å (N–H···O 154 to 163°)", "H5": "1 N at 1.01 Å, facing 1 F at 2.16 Å (N–H···F 141°)", "H6 and H7": "1 N at 1.01 to 1.02 Å, facing 1 O at 2.15 to 2.22 Å (N–H···O 140 to 155°)", "O1 and O2": "1 N at 1.24 to 1.26 Å", "N1": "2 O at 1.24 and 1.26 Å and 1 N at 1.32 Å", "N2 and N4": "2 H at 1.01 Å (119 to 122° apart) and 1 C at 1.32 to 1.34 Å", "N3": "1 N at 1.32 Å and 1 S at 1.69 Å (N–N–S 120°)", "N5": "1 H at 1.02 Å, 1 C at 1.33 Å and 1 N at 1.40 Å (C–N–N 118°)", "N6": "2 H at 1.01 and 1.02 Å (108° apart) and 1 N at 1.40 Å", "S": "5 F (1 at 1.59, 2 at 1.60 and 2 at 1.61 Å) and 1 N at 1.69 Å", "F1, F2, F3, F4 and F5": "1 S at 1.59 to 1.61 Å"}, "lowest_mixture_of_other_formulas": [{"formula": "NH4(HF)3F", "space_group": "R3c", "share_of_atoms": 0.545, "formation_energy_eV_per_atom": -1.365, "structure_is_from": "the Materials Project"}, {"formula": "N2", "space_group": "P4_2/mnm", "share_of_atoms": 0.227, "formation_energy_eV_per_atom": -0.047, "structure_is_from": "the Materials Project"}, {"formula": "CO2", "space_group": "Pa-3", "share_of_atoms": 0.119, "formation_energy_eV_per_atom": -1.384, "structure_is_from": "the Materials Project"}, {"formula": "SOF2", "space_group": "P2_1/c", "share_of_atoms": 0.045, "formation_energy_eV_per_atom": -1.651, "structure_is_from": "the Materials Project"}, {"formula": "S", "share_of_atoms": 0.034}, {"formula": "CF4", "space_group": "C2/c", "share_of_atoms": 0.028, "formation_energy_eV_per_atom": -2.036, "structure_is_from": "the Materials Project"}], "energy_above_that_mixture_meV_per_atom": 402}, "measured": ["Measured at 294 K: a = 7.066 Å, b = 8.096 Å, c = 8.313 Å, α = 92.18°, β = 107.88° and γ = 99.14° (Inorganic Chemistry, 2000; COD 4300229). The relaxed volume is 8.5% smaller. In the measured cell, the relaxed fractional coordinates put every atom but H within 0.26 Å of its measured place, and every H within 0.34 Å. A measured place of H is often rough, above all where it was found with X-rays, which hardly see H and put it too near the atom that it is bonded to.", "Measured: volume 10.11 Å³/atom (293 K, diffraction)."], "notes_on_the_results": {"notes": ["DFT reaches this structure both by itself and after a learned potential has taken the relaxation's first steps. No distortion of lower symmetry was looked for, except any that an order of spins or orbitals brings, so the crystal may be unstable against one.", "Its volume ends 8% smaller and its cell's b ends 6% shorter than in the measured structure from which it began. The calculation leaves out thermal and zero-point expansion.", "The strongest bonds, judged by their lengths, form separate CH₇N₄ and N₂SO₂F₅ groups, and the shortest contact between those is H–O at 1.87 Å. Between atoms other than H it is F–F at 2.82 Å.", "The relaxed crystal is itself among the listed phases, and the Materials Project or the COD lists a sample in its space group.", "No moments survive from a start with parallel spins.", "The band gap is indirect, from a point near k = (0.27, 0.28, −0.12) to a point near k = (0.39, 0.42, −0.03). At their nearest, the two edges' k-points lie 0.21 Å⁻¹ apart. The least direct gap lies at a point near k = (0.31, 0.38, −0.03). Here k is in the reciprocal axes of the conventional cell."]}, "run_times": {"relaxation_and_ground_state": ["The learned potential PET-MAD, first guess at the structure, which DFT may not use (44 atoms): 38 s on 4 vCPUs (AMD EPYC).", "r²SCAN+rVV10 single point, 2 runs (44 atoms, 24 k-points, spin-polarised): 8 to 32 s each on 16 vCPUs.", "r²SCAN+rVV10 relaxation, 2 runs (44 atoms): 6 s (18 k-points, 8 steps) and 9 s (24 k-points, 17 steps) on one H100 GPU.", "r²SCAN+rVV10 relaxation, 2 runs (44 atoms): 18 s (112 k-points, 2 steps) and 23 s (18 k-points, 15 steps) on 16 vCPUs.", "r²SCAN+rVV10 single point with band energies (44 atoms, 30 k-points, bands at 106 k-points): 23 s on 16 vCPUs (AMD EPYC).", "r²SCAN+rVV10 single point with band energies, 2 runs (44 atoms, 30 k-points): 3 s (bands at 15 k-points) and 3 s (bands at 53 k-points) on one H100 GPU.", "Together these used 30 vCPU-minutes and 20 s of an H100."]}}